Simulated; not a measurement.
{"formula": "Sc3PdPt2", "space_group": "P4/mmm", "property": "optical response and colour of a metal", "method": {"name": "r²SCAN", "program": "dft", "known_error": "In our tests on 21 metals, its reflectance near 633 nm missed the measured one by 4 percentage points in the median, but by 19 to 28 in copper, TiN and AuAl₂, and in an earlier test by 38 in VN."}, "notes": ["The spectrum is that of independent particles, without local fields or spin–orbit coupling. The free electrons' damping isn't calculated, but taken as 0.1 eV. The transitions between bands are smeared by 0.1 eV, and their lifetimes, which would smooth peaks and dips, are left out.", "A reflectance is a flat surface's at normal incidence, and the colour is that of its mirror reflection in daylight. They and ε are means over polarisations. The film is free-standing and has that mean ε, and the sunlight is AM1.5G. The sphere is far smaller than the wavelength, and a value for a range is a mean over photon energy. The dip is the lowest clear local minimum from 390 to 750 nm, and its place is only rough.", "The lowest plasmon is taken as the first energy at which ε₁ rises through zero with an ε₂ under 2, or under 5 if that zero is sharp. The strongest peak of energy loss can lie far higher."], "caution": "The crystal's structure or ground state is in some doubt; see the notes after the results.", "structure": {"cell": {"a": 3.29, "c": 9.85}, "sites": [["Sc", "1a", 0, 0, 0], ["Sc", "2g", 0, 0, 0.3308], ["Pd", "1d", 0.5, 0.5, 0.5], ["Pt", "2h", 0.5, 0.5, 0.1666]], "relaxed_in": "r²SCAN", "starting_structure": "a calculated one from the Alexandria database"}, "values": {"unscreened_plasma_energy_of_free_electrons_eV": 6.78, "polarisation_of_plasmon_and_onset": "none, as they are those of the mean ε", "lowest_plasmon_eV": 2.63, "interband_onset_eV": null, "width_of_clear_window_above_plasmon_eV": 0.0, "reflectance_percent": {"450 nm": 16, "550 nm": 52, "633 nm": 60, "650 nm": 63}, "permittivity_at_633_nm": {"ε1": -5.5, "ε2": 6.3}, "dip_in_reflectance": {"wavelength_nm": 440, "reflectance_percent": 15}, "interband_ε2": {"0.5 eV": 13, "0.75 eV": 8.7, "1 eV": 9.9, "1.25 eV": 9.6, "1.5 eV": 7.1, "2 eV": 5.8, "3 eV": 3.0, "5 eV": 18}, "plasmonic_quality_−ε1/ε2_at_633_nm": 0.88, "colour_CIELAB": {"L*": 76, "a*": -6, "b*": 40, "C*": 40}, "sunlight_absorbed_by_an_opaque_piece_percent": 35, "daylight_through_a_10_nm_film_percent": 55, "width_of_hyperbolic_range_eV": 0.0, "absorption_of_a_small_sphere_in_water_um2_per_um3": {"400 to 700 nm": 33, "700 to 1350 nm": 5.5}, "mean_interband_ε2_from_800_to_2500_nm": 9.2}, "ground_state": {"method": "r²SCAN", "program": "dft", "energy_above_hull_meV_per_atom": 18, "magnetic_order": "none"}, "notes_on_the_results": {"notes": ["The free electrons' plasma energy is 6.78 eV (6.8 across c and 6.7 along c). With the transitions between bands, the lowest plasmon lies at 2.63 eV, where the mean ε₁ rises through zero and ε₂, with the free electrons' part, is 3.1. With such a loss a zero counts only if its width is under a fifth of its energy, and this one's width is 0.48 eV. By axis, the lowest plasmons are: 2.64 eV across c and 2.62 eV along c.", "Up to 8 eV, the mean ε₂ of the transitions between bands has a local peak of 21 at 4.8 eV. It is already over 1 at 0.3 eV, the lowest energy that is looked at, so no onset is given. It is over 1 at the plasmon, so no clear window, in which it would stay under 1, opens there.", "At 633 nm, depending on the polarisation, it reflects 60% across c and 58% along c, a contrast of 3 points by the unrounded values.", "Between 0.5 and 5 eV, a small sphere of it in water absorbs with its most prominent peak at 2.47 eV, where its cross-section for each volume is 57 μm² per μm³ and ε is −2.1 + 4.1i for the polarisation that absorbs most. The sphere's plasmon needs ε₁ near −3.5 and a small ε₂.", "The remaining notes are on the crystal's structure and ground state.", "Another structure of this formula, one from Alexandria in space group P-3m1, lies 16 meV per atom below the crystal."]}, "run_times": {"this_property": ["r²SCAN single point with independent-particle optics (6 atoms, 588 k-points, 147-point k-mesh for the optics, 108 bands, k·p interpolation between the k-points): 40 s on 4 vCPUs (AMD EPYC)."]}}